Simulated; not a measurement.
{"material": "amorphous B₂O₃ on monolayer WSe₂", "family": "amorphous insulators on monolayer channels", "design": {"channel": "WSe2", "host": "B", "guest": null, "share": 0.3, "nitrogen": 0}, "what": "one periodic stack of amorphous B₂O₃ and monolayer WSe₂, with two interfaces", "formula": "W12B62H8O97Se24", "method": "A stack is periodic, with one perfect trigonal prismatic sheet of 12 formula units between the two faces of a film of the insulator. The film was melted and quenched alone by the learned potential PET-MAD, with every mass set to 25 u, and four hydrogens on each face, which extra anions balance (two H₂O in an oxide). Restraints kept it within 21 Å, the anions apart, and each hydrogen on an anion near its face. That potential, with D3's dispersion, laid the sheet on the film and set the stack's height. Then r²SCAN+rVV10 relaxed its atoms for up to about eight steps at Γ, and r²SCAN at one other k-point lined up the sheet and the film's middle by the potentials at their atoms. The insulator's edges are medians over 6 cells of the glass alone, which PET-MAD quenched and r²SCAN relaxed. They are from PBE0 with 1/ε∞ of exact exchange, in one snapshot of PET-MAD's zero-point and 300 K vibrations. The sheet is cut from the 2H crystal, as r²SCAN+rVV10 relaxes that. Its edges are the free sheet's in HSE06, each moved as spin–orbit coupling moves r²SCAN's. The code is our DFT code, but for the crystal, the spin–orbit shifts and the glass's ε∞, which are VASP's.", "check_against_measurements": {"summary": "This method failed its check, against 20 barriers for holes by photoemission on MoS₂ and WS₂ of one or more layers. A change of insulator was 1.31 eV off (root mean square), where 0.5 was allowed and predicting no change gives 1.28. The values were 1.0 eV off, and the worst, one each of TiO₂ and ZnO, 2.5 eV. Three changes of channel on silica were 0.95 eV off, against 0.57. Six conduction edges by internal photoemission were from 0.4 eV too low to 1.4 eV too high. These figures are from before hydrogen was tethered to the anions in the melt. The channel's gap, which the barrier for electrons subtracts, is unchecked, as are the density, the permittivity and the bonds.", "properties": {}}, "caveats": ["The barriers rest on the dipoles of the film's faces, which the potential and the assumed amount of hydrogen set, and the standard errors leave that out. The potential feels no long-range field, and nothing keeps a film unpolarised. So a stack's barriers are for the film's middle, between faces whose own can differ by 2 eV. An insulator that is grown on a sheet may meet it quite differently, and its screening of the sheet's gap isn't included.", "A stack has a gap if r²SCAN gives it over 0.3 eV at its one k-point. The others are averaged in, and the mean is unsound if they are the majority.", "By our own rule, a cell is partly crystallised if its cations' strongest Bragg peak is over half a perfect crystal's. Glassy ones have 0.15 to 0.4 of it, and some lie between.", "The hybrid's gaps of these glasses can miss those of real films by about 2 eV either way. Silica's is 9.9 eV against a measured 8.9 (Afanas'ev and Stesmans, 2000).", "The quick quench leaves defects in some films, such as molecules of water, or silicon with under four anions."], "this_stack": {"electron_barrier_ev": 1.709, "hole_barrier_ev": 6.911, "r2scan_gap_at_one_k_point_ev": 2.304}, "mean_of_all_stacks": {"electron_barrier_ev": 2.712, "hole_barrier_ev": 5.909, "percent_with_a_gap": 100.0}, "partly_crystallised": false, "strongest_bragg_peak_of_the_cations": 0.109, "closest_pair_across_without_hydrogen": {"atoms": "Se–O", "angstrom": 3.11}, "hydrogens_on_no_anion": 0, "quench_ps": 14.1, "structure_from_learned_potential": {"lattice_angstrom": [[11.424, 0.0, 0.0], [-5.712, 9.894, 0.0], [0.0, 0.0, 25.899]], "sites_fractional": [["W", 0.1759, 0.6869, 0.0628], ["Se", 0.8423, 0.3535, 0.999], ["Se", 0.8438, 0.3546, 0.1273], ["W", 0.3423, 0.0199, 0.0631], ["Se", 0.0091, 0.6864, 0.9984], ["Se", 0.0103, 0.6886, 0.1266], ["W", 0.176, 0.1868, 0.0629], ["Se", 0.8423, 0.8539, 0.9983], ["Se", 0.8434, 0.8536, 0.1273], ["W", 0.342, 0.5199, 0.0633], ["Se", 0.0093, 0.1865, 0.9987], ["Se", 0.0096, 0.1872, 0.1273], ["W", 0.5093, 0.8535, 0.0634], ["Se", 0.1761, 0.52, 0.9985], ["Se", 0.1751, 0.5202, 0.1272], ["W", 0.5096, 0.3543, 0.0634], ["Se", 0.1767, 0.0206, 0.9984], ["Se", 0.1756, 0.0199, 0.1271], ["W", 0.6762, 0.688, 0.063], ["Se", 0.3433, 0.3538, 0.9988], ["Se", 0.3424, 0.3533, 0.1274], ["W", 0.8428, 0.0201, 0.0632], ["Se", 0.5089, 0.6869, 0.999], ["Se", 0.5087, 0.6863, 0.1275], ["W", 0.6767, 0.1872, 0.0636], ["Se", 0.3433, 0.8539, 0.9989], ["Se", 0.342, 0.853, 0.1274], ["W", 0.8435, 0.5212, 0.0633], ["Se", 0.5102, 0.1873, 0.9993], ["Se", 0.5092, 0.1871, 0.1274], ["W", 0.0095, 0.8541, 0.0624], ["Se", 0.677, 0.5213, 0.9996], ["Se", 0.6764, 0.522, 0.1269], ["W", 0.0096, 0.3536, 0.0629], ["Se", 0.6762, 0.021, 0.9996], ["Se", 0.6762, 0.0201, 0.1278], ["O", 0.2488, 0.5455, 0.4298], ["B", 0.5466, 0.2804, 0.6138], ["O", 0.3492, 0.1866, 0.4401], ["O", 0.807, 0.8672, 0.282], ["B", 0.011, 0.5497, 0.5966], ["B", 0.9405, 0.2706, 0.5276], ["B", 0.4857, 0.9527, 0.7824], ["B", 0.7063, 0.895, 0.2936], ["O", 0.9713, 0.5698, 0.849], ["O", 0.8156, 0.6281, 0.6863], ["O", 0.0504, 0.7858, 0.687], ["O", 0.9897, 0.333, 0.804], ["O", 0.7456, 0.6548, 0.3243], ["O", 0.7367, 0.5254, 0.5656], ["O", 0.4969, 0.3024, 0.7463], ["O", 0.9744, 0.1599, 0.8618], ["B", 0.7637, 0.8121, 0.4499], ["O", 0.0312, 0.9285, 0.4127], ["O", 0.2141, 0.3867, 0.8208], ["O", 0.3804, 0.7669, 0.6235], ["B", 0.3342, 0.6805, 0.8554], ["B", 0.4196, 0.8997, 0.617], ["B", 0.2296, 0.8981, 0.5774], ["B", 0.3602, 0.2415, 0.7376], ["O", 0.6944, 0.1964, 0.3725], ["O", 0.6476, 0.8896, 0.889], ["B", 0.6515, 0.3148, 0.2578], ["O", 0.9504, 0.5661, 0.235], ["O", 0.9583, 0.5855, 0.4039], ["O", 0.5794, 0.1988, 0.5795], ["O", 0.0361, 0.916, 0.7563], ["B", 0.73, 0.2721, 0.8467], ["O", 0.2675, 0.9527, 0.453], ["B", 0.3222, 0.197, 0.388], ["B", 0.5633, 0.4879, 0.8513], ["O", 0.1217, 0.9144, 0.5835], ["B", 0.0031, 0.2038, 0.3897], ["O", 0.3294, 0.9447, 0.6147], ["O", 0.7623, 0.2003, 0.6273], ["O", 0.6946, 0.3954, 0.2211], ["O", 0.3025, 0.4472, 0.2528], ["O", 0.9602, 0.5745, 0.553], ["O", 0.7439, 0.7689, 0.3999], ["O", 0.462, 0.1084, 0.3627], ["O", 0.7694, 0.384, 0.8173], ["B", 0.8417, 0.5586, 0.533], ["B", 0.2799, 0.6352, 0.3901], ["B", 0.1051, 0.1459, 0.5789], ["O", 0.1336, 0.7168, 0.4616], ["O", 0.1053, 0.8617, 0.3424], ["O", 0.1283, 0.7652, 0.2658], ["B", 0.2008, 0.5485, 0.7123], ["O", 0.0823, 0.0879, 0.6941], ["B", 0.1911, 0.189, 0.6692], ["O", 0.6033, 0.2259, 0.2927], ["B", 0.489, 0.8008, 0.3432], ["O", 0.8322, 0.5714, 0.4809], ["O", 0.5461, 0.247, 0.6632], ["O", 0.2696, 0.1628, 0.7742], ["O", 0.3701, 0.1367, 0.8519], ["B", 0.981, 0.0055, 0.432], ["B", 0.6014, 0.4816, 0.5618], ["O", 0.618, 0.3522, 0.3699], ["O", 0.6541, 0.606, 0.8286], ["B", 0.8103, 0.5401, 0.7234], ["B", 0.8163, 0.221, 0.3596], ["O", 0.8681, 0.1565, 0.3892], ["O", 0.1904, 0.6538, 0.733], ["O", 0.187, 0.2194, 0.6188], ["O", 0.0508, 0.1417, 0.4215], ["O", 0.0136, 0.102, 0.7799], ["O", 0.8978, 0.3093, 0.3212], ["O", 0.2802, 0.3985, 0.4854], ["B", 0.5646, 0.6276, 0.4965], ["O", 0.5903, 0.9539, 0.8097], ["B", 0.0956, 0.8512, 0.7327], ["B", 0.0072, 0.9129, 0.5997], ["O", 0.5844, 0.5345, 0.3896], ["O", 0.197, 0.6214, 0.8522], ["B", 0.5333, 0.401, 0.3749], ["B", 0.6891, 0.6516, 0.3715], ["B", 0.1034, 0.6636, 0.858], ["O", 0.6014, 0.4317, 0.8892], ["O", 0.7199, 0.4069, 0.7153], ["O", 0.2491, 0.8441, 0.5337], ["O", 0.2881, 0.6456, 0.2463], ["O", 0.4293, 0.4217, 0.8358], ["B", 0.9914, 0.6891, 0.2549], ["O", 0.8476, 0.3846, 0.45], ["B", 0.1883, 0.8542, 0.306], ["O", 0.3955, 0.607, 0.8447], ["B", 0.537, 0.1872, 0.5242], ["O", 0.1515, 0.1099, 0.8526], ["B", 0.0347, 0.3557, 0.3215], ["B", 0.8767, 0.5151, 0.4444], ["B", 0.4262, 0.9846, 0.3434], ["B", 0.0529, 0.0398, 0.744], ["O", 0.4939, 0.9184, 0.3568], ["O", 0.4053, 0.1132, 0.5163], ["O", 0.1874, 0.6743, 0.3777], ["B", 0.8805, 0.5086, 0.8102], ["O", 0.5193, 0.37, 0.5926], ["O", 0.4602, 0.0565, 0.7875], ["B", 0.0484, 0.1226, 0.8309], ["O", 0.9662, 0.282, 0.5799], ["B", 0.1575, 0.3043, 0.5027], ["B", 0.2351, 0.5155, 0.2629], ["O", 0.0891, 0.306, 0.3573], ["O", 0.7219, 0.0177, 0.281], ["O", 0.9301, 0.4367, 0.6271], ["O", 0.8139, 0.229, 0.8656], ["B", 0.216, 0.8381, 0.4829], ["O", 0.2181, 0.0951, 0.3616], ["B", 0.3402, 0.0848, 0.4678], ["B", 0.1208, 0.3879, 0.7883], ["B", 0.346, 0.4736, 0.8328], ["O", 0.6913, 0.7345, 0.491], ["B", 0.6367, 0.1245, 0.6094], ["O", 0.46, 0.6217, 0.4692], ["O", 0.558, 0.9917, 0.6168], ["B", 0.5954, 0.2228, 0.352], ["B", 0.1238, 0.966, 0.3734], ["O", 0.6294, 0.2542, 0.4877], ["B", 0.2653, 0.1362, 0.8262], ["O", 0.8646, 0.9422, 0.4602], ["O", 0.1363, 0.7888, 0.8747], ["B", 0.0932, 0.6626, 0.4132], ["O", 0.1117, 0.4509, 0.2866], ["B", 0.2679, 0.7865, 0.7454], ["O", 0.1415, 0.1953, 0.5303], ["O", 0.5955, 0.1921, 0.8583], ["B", 0.5552, 0.8847, 0.8554], ["B", 0.2552, 0.6546, 0.6309], ["O", 0.4166, 0.8139, 0.868], ["O", 0.5385, 0.5306, 0.5333], ["O", 0.9933, 0.0204, 0.5874], ["O", 0.3939, 0.6774, 0.3619], ["B", 0.8209, 0.7557, 0.2901], ["O", 0.8068, 0.2222, 0.5143], ["B", 0.8855, 0.3068, 0.6121], ["B", 0.9233, 0.7415, 0.6667], ["O", 0.324, 0.9217, 0.3077], ["O", 0.396, 0.3227, 0.3675], ["O", 0.1425, 0.642, 0.6073], ["O", 0.2461, 0.5555, 0.6632], ["O", 0.8938, 0.5806, 0.7656], ["B", 0.7622, 0.2858, 0.4821], ["O", 0.2085, 0.8619, 0.7551], ["B", 0.5876, 0.3236, 0.7084], ["O", 0.9059, 0.8042, 0.6255], ["O", 0.4046, 0.8411, 0.7531], ["B", 0.9282, 0.2423, 0.8436], ["O", 0.5889, 0.7976, 0.3153], ["O", 0.0433, 0.3153, 0.494], ["O", 0.3164, 0.2612, 0.6918], ["O", 0.1572, 0.4323, 0.7389], ["B", 0.33, 0.5205, 0.461], ["B", 0.4785, 0.1325, 0.8312], ["O", 0.9121, 0.7474, 0.2588], ["H", 0.8523, 0.5097, 0.229], ["H", 0.8089, 0.0783, 0.2664], ["H", 0.2307, 0.6841, 0.2538], ["H", 0.3919, 0.5075, 0.24], ["H", 0.7388, 0.9541, 0.8787], ["H", 0.7421, 0.6464, 0.8443], ["H", 0.5308, 0.3425, 0.8987], ["H", 0.2319, 0.8461, 0.8805]]}, "structure_after_r2scan": {"lattice_angstrom": [[11.424, 0.0, 0.0], [-5.712, 9.894, 0.0], [0.0, 0.0, 25.899]], "sites_fractional": [["W", 0.1554, 0.7579, 0.0626], ["Se", 0.8227, 0.4252, 0.998], ["Se", 0.8214, 0.4231, 0.1265], ["W", 0.3216, 0.0913, 0.0626], ["Se", 0.9884, 0.7583, 0.9984], ["Se", 0.9893, 0.7577, 0.1274], ["W", 0.1559, 0.2579, 0.0631], ["Se", 0.8233, 0.9248, 0.9993], ["Se", 0.823, 0.9257, 0.128], ["W", 0.3219, 0.5917, 0.0633], ["Se", 0.9894, 0.258, 0.9986], ["Se", 0.9894, 0.2589, 0.1275], ["W", 0.4891, 0.9248, 0.0629], ["Se", 0.1559, 0.5916, 0.9981], ["Se", 0.1546, 0.5915, 0.1275], ["W", 0.4894, 0.4257, 0.0631], ["Se", 0.1548, 0.0912, 0.9983], ["Se", 0.1565, 0.0918, 0.1278], ["W", 0.6555, 0.7589, 0.0637], ["Se", 0.3224, 0.4252, 0.9986], ["Se", 0.3226, 0.4251, 0.1276], ["W", 0.8224, 0.0918, 0.0631], ["Se", 0.4887, 0.7574, 0.9989], ["Se", 0.4883, 0.7585, 0.1281], ["W", 0.6554, 0.2576, 0.0623], ["Se", 0.3226, 0.9248, 0.9982], ["Se", 0.3219, 0.9248, 0.1272], ["W", 0.822, 0.5913, 0.063], ["Se", 0.4884, 0.2587, 0.9984], ["Se", 0.4887, 0.2576, 0.127], ["W", 0.9897, 0.9252, 0.0634], ["Se", 0.6558, 0.594, 0.9992], ["Se", 0.6559, 0.5918, 0.128], ["W", 0.9891, 0.425, 0.0626], ["Se", 0.6558, 0.0908, 0.9982], ["Se", 0.6554, 0.0919, 0.1274], ["O", 0.2334, 0.5109, 0.427], ["B", 0.5453, 0.2618, 0.6121], ["O", 0.3492, 0.1562, 0.4351], ["O", 0.7945, 0.8471, 0.2786], ["B", 0.9814, 0.5113, 0.5898], ["B", 0.9283, 0.2325, 0.5241], ["B", 0.5227, 0.9754, 0.7845], ["B", 0.6892, 0.8675, 0.2899], ["O", 0.0012, 0.5747, 0.8473], ["O", 0.8475, 0.6051, 0.6819], ["O", 0.0745, 0.7877, 0.6869], ["O", 0.0304, 0.3454, 0.8193], ["O", 0.7388, 0.6356, 0.3208], ["O", 0.7253, 0.5085, 0.5588], ["O", 0.5158, 0.3141, 0.7433], ["O", 0.996, 0.1549, 0.8697], ["B", 0.7578, 0.7819, 0.4481], ["O", 0.0278, 0.8953, 0.4086], ["O", 0.2548, 0.3949, 0.8363], ["O", 0.3354, 0.7415, 0.6367], ["B", 0.3638, 0.6902, 0.8619], ["B", 0.3835, 0.8709, 0.6202], ["B", 0.2151, 0.8634, 0.5625], ["B", 0.3779, 0.2526, 0.738], ["O", 0.6914, 0.1655, 0.3736], ["O", 0.6666, 0.9022, 0.8949], ["B", 0.6413, 0.3149, 0.2627], ["O", 0.9281, 0.5485, 0.2348], ["O", 0.9408, 0.5526, 0.3966], ["O", 0.5626, 0.1673, 0.5789], ["O", 0.0624, 0.924, 0.754], ["B", 0.758, 0.2745, 0.852], ["O", 0.2699, 0.9216, 0.4449], ["B", 0.3207, 0.1669, 0.3827], ["B", 0.6142, 0.5072, 0.8572], ["O", 0.104, 0.8763, 0.5581], ["B", 0.0, 0.1705, 0.3903], ["O", 0.2991, 0.9158, 0.6048], ["O", 0.741, 0.1542, 0.6231], ["O", 0.6585, 0.4065, 0.2328], ["O", 0.3076, 0.413, 0.2668], ["O", 0.9402, 0.5388, 0.5445], ["O", 0.7365, 0.7422, 0.3981], ["O", 0.463, 0.0851, 0.3555], ["O", 0.8017, 0.3798, 0.8184], ["B", 0.825, 0.5312, 0.5248], ["B", 0.2651, 0.5984, 0.3861], ["B", 0.1135, 0.134, 0.5825], ["O", 0.1203, 0.6868, 0.4522], ["O", 0.115, 0.8296, 0.3423], ["O", 0.1252, 0.7394, 0.2616], ["B", 0.2086, 0.557, 0.7262], ["O", 0.0919, 0.1054, 0.6999], ["B", 0.1994, 0.1952, 0.6718], ["O", 0.625, 0.2183, 0.2922], ["B", 0.4777, 0.7691, 0.3421], ["O", 0.8131, 0.5413, 0.4729], ["O", 0.5592, 0.2427, 0.6619], ["O", 0.2927, 0.1841, 0.7772], ["O", 0.3977, 0.1482, 0.8521], ["B", 0.9797, 0.9713, 0.4304], ["B", 0.5893, 0.4591, 0.5577], ["O", 0.618, 0.3258, 0.3715], ["O", 0.6989, 0.616, 0.8276], ["B", 0.8383, 0.5204, 0.7213], ["B", 0.8129, 0.1873, 0.3604], ["O", 0.8643, 0.122, 0.3903], ["O", 0.2266, 0.6767, 0.7444], ["O", 0.1893, 0.2212, 0.6209], ["O", 0.0492, 0.1086, 0.4221], ["O", 0.0241, 0.0935, 0.7871], ["O", 0.8942, 0.2748, 0.3224], ["O", 0.2723, 0.3689, 0.4828], ["B", 0.5508, 0.6014, 0.4934], ["O", 0.6208, 0.972, 0.8141], ["B", 0.1261, 0.8653, 0.7297], ["B", 0.0173, 0.8875, 0.5918], ["O", 0.5792, 0.5078, 0.3857], ["O", 0.2257, 0.6244, 0.858], ["B", 0.5316, 0.3738, 0.3723], ["B", 0.6821, 0.627, 0.3679], ["B", 0.1311, 0.6665, 0.8606], ["O", 0.6651, 0.4594, 0.8934], ["O", 0.7378, 0.3893, 0.7163], ["O", 0.25, 0.8063, 0.5239], ["O", 0.2885, 0.606, 0.247], ["O", 0.4761, 0.441, 0.8479], ["B", 0.9862, 0.6743, 0.2537], ["O", 0.8417, 0.3588, 0.4481], ["B", 0.1912, 0.8255, 0.3015], ["O", 0.4311, 0.62, 0.8565], ["B", 0.5278, 0.1585, 0.5222], ["O", 0.1753, 0.109, 0.8553], ["B", 0.031, 0.3218, 0.3219], ["B", 0.8611, 0.4847, 0.4376], ["B", 0.4257, 0.9589, 0.3383], ["B", 0.067, 0.0447, 0.7476], ["O", 0.4817, 0.8858, 0.3572], ["O", 0.3987, 0.0783, 0.5115], ["O", 0.1694, 0.6297, 0.3705], ["B", 0.9127, 0.5026, 0.8097], ["O", 0.5141, 0.3462, 0.5887], ["O", 0.4998, 0.0813, 0.7881], ["B", 0.067, 0.1176, 0.8374], ["O", 0.9473, 0.2385, 0.5769], ["B", 0.1512, 0.2745, 0.5015], ["B", 0.2365, 0.4793, 0.2671], ["O", 0.0858, 0.2739, 0.3586], ["O", 0.6944, 0.9855, 0.2772], ["O", 0.8969, 0.3931, 0.6166], ["O", 0.838, 0.2292, 0.8731], ["B", 0.213, 0.8038, 0.4732], ["O", 0.2139, 0.065, 0.3577], ["B", 0.3391, 0.0525, 0.4616], ["B", 0.1637, 0.4058, 0.806], ["B", 0.3877, 0.4867, 0.8467], ["O", 0.6787, 0.7064, 0.4888], ["B", 0.6108, 0.0875, 0.6101], ["O", 0.4473, 0.5938, 0.4649], ["O", 0.5224, 0.9595, 0.6229], ["B", 0.5999, 0.1998, 0.3496], ["B", 0.1241, 0.9343, 0.3703], ["O", 0.6252, 0.2334, 0.4886], ["B", 0.2912, 0.147, 0.8284], ["O", 0.8657, 0.9069, 0.4603], ["O", 0.1589, 0.7908, 0.8763], ["B", 0.0768, 0.6278, 0.4044], ["O", 0.107, 0.416, 0.2868], ["B", 0.3069, 0.8126, 0.7472], ["O", 0.14, 0.1721, 0.5325], ["O", 0.6227, 0.2035, 0.8633], ["B", 0.5802, 0.9, 0.8594], ["B", 0.209, 0.6267, 0.6388], ["O", 0.44, 0.827, 0.868], ["O", 0.5206, 0.5057, 0.5315], ["O", 0.0163, 0.0042, 0.5959], ["O", 0.3834, 0.6453, 0.361], ["B", 0.816, 0.7406, 0.2879], ["O", 0.7969, 0.1875, 0.5087], ["B", 0.8612, 0.2628, 0.606], ["B", 0.949, 0.7257, 0.664], ["O", 0.3271, 0.8961, 0.3011], ["O", 0.3954, 0.293, 0.3627], ["O", 0.1083, 0.608, 0.6054], ["O", 0.1884, 0.5302, 0.6744], ["O", 0.9269, 0.5631, 0.7616], ["B", 0.755, 0.2584, 0.479], ["O", 0.2496, 0.8927, 0.7478], ["B", 0.6044, 0.3199, 0.7072], ["O", 0.9277, 0.7769, 0.6203], ["O", 0.4435, 0.8671, 0.7533], ["B", 0.9568, 0.245, 0.8546], ["O", 0.5764, 0.7669, 0.3136], ["O", 0.035, 0.2806, 0.4921], ["O", 0.3286, 0.2636, 0.6915], ["O", 0.2022, 0.4606, 0.7578], ["B", 0.3177, 0.4895, 0.4574], ["B", 0.5101, 0.1491, 0.8338], ["O", 0.9212, 0.7461, 0.262], ["H", 0.8291, 0.5046, 0.2314], ["H", 0.7749, 0.048, 0.2588], ["H", 0.2254, 0.6395, 0.2483], ["H", 0.3971, 0.4667, 0.2529], ["H", 0.7603, 0.9669, 0.888], ["H", 0.79, 0.66, 0.8408], ["H", 0.5968, 0.382, 0.9122], ["H", 0.2483, 0.8461, 0.8905]]}, "definitions": "The barrier for holes is the channel's valence edge less the insulator's, and that for electrons is the insulator's conduction edge less the channel's. By our own rule, the glass's valence edge passes over one filled level for every 20 anions, which in oxides usually puts it 0.2 to 0.7 eV under the highest, and with nitrogen can put it further. Its conduction edge passes over up to as many empty levels that are spread over fewer than ten atoms.", "run_times": ["r²SCAN and HSE06 on the channel in our DFT code, 2 runs (3 to 12 atoms): 24 to 45 s each on 16 vCPUs (AMD EPYC, Intel Xeon).", "melt, quench and vibrations of the glass with PET-MAD, 6 runs (130 atoms): 1,594 to 1,760 s each on 4 vCPUs (Intel Xeon).", "r²SCAN relaxation of the glass in our DFT code, 6 runs (130 atoms): 505 to 1,236 s each on 16 vCPUs (AMD EPYC, Intel Xeon).", "levels of the glass in our DFT code, once with HSE06 and twice with dielectric-dependent PBE0, 6 runs (130 atoms): 222 to 370 s each on 16 vCPUs (AMD EPYC, Intel Xeon).", "melt and quench of the film with PET-MAD, 16 runs (167 atoms): 1,559 to 3,298 s each on 4 vCPUs (AMD EPYC, Intel Xeon).", "relaxation of the sheet on the film with PET-MAD and D3, 16 runs (203 atoms): 525 to 1,056 s each on 4 vCPUs (AMD EPYC).", "r²SCAN+rVV10 relaxation of the stack in our DFT code, 16 runs (203 atoms): 72 to 227 s each on 16 vCPUs (AMD EPYC, Intel Xeon)."]}